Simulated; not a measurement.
{"formula": "LiGdF4", "space_group": "I4_1/a", "property": "the elastic constants, and the bulk, shear and Young's moduli", "method": {"name": "small strains, starting from the crystal as relaxed in r²SCAN", "program": "VASP 6.6.1", "run_in": "r²SCAN", "as_run": ["VASP strained the relaxed crystal, in r²SCAN."], "in_general": "The cell is strained slightly along each independent direction, its atoms are relaxed, and the elastic constants are read from the stresses, in the ground state's own method and magnetic order. The moduli are Hill's means for a dense polycrystal at 0 K. They say how a perfect crystal gives at first, and nothing of when it yields or breaks. Our DFT code, VASP or ABINIT gives the forces and stresses, and our own scripts fit the constants to them. Outside our DFT code they also relax the atoms, and they correct VASP's stress for its cutoff."}, "notes": ["VASP strained the relaxed crystal, in r²SCAN."], "structure": {"origin_choice": 2, "cell": {"a": 5.206, "c": 10.952}, "sites": [["Li", "4a", 0, 0.25, 0.125], ["Gd", "4b", 0, 0.25, 0.625], ["F", "16f", 0.1602, 0.0283, 0.7946]], "relaxed_in": "r²SCAN", "starting_structure": "a calculated one, made by putting other elements into a structure from the Materials Project or the Crystallography Open Database and relaxing it with the learned potential PET-OMat"}, "values": {"bulk_modulus_in_GPa": 87, "shear_modulus_in_GPa": 32, "Young's_modulus_in_GPa": 85}, "notes_on_the_results": {"notes": ["Elastic constants in GPa (atoms relaxed under strains of about 1%, x along a and y in the plane of a and b): C₁₁ = 121, C₁₂ = 60.5, C₁₃ = 66.9, C₃₃ = 163, C₄₄ = 38.5, C₆₆ = 24.6, C₁₆ = 12.7.", "A polycrystal, by Hill's mean: bulk modulus 87.1 GPa, shear modulus 31.7 GPa, Young's modulus 84.9 GPa, Poisson's ratio 0.34."]}, "run_times": {"this_calculation": ["The learned potential PET-OMat, finite-difference Hessian to precondition DFT's relaxation, 5 runs (12 atoms): 10 to 12 s each on 4 vCPUs (AMD EPYC), summing to 57 s.", "VASP, r²SCAN relaxation in a fixed cell for the elastic constants, 5 runs (12 atoms, 128 k-points, spin-polarised): from 7.1 min (2 steps) to 34 min (4 steps) on 16 vCPUs (AMD EPYC), summing to 91 min.", "Together these used 24 vCPU-hours."]}}